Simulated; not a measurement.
{"reaction": "[Ru(H₂O)₆]³⁺ + C₈H₄O₄²⁻ ⇌ [Ru(C₈H₅O₄)(OH)(H₂O)₄]⁺ + H₂O", "what": "Binding of C₈H₄O₄²⁻, to give Ru(III) with 1 × phthalate, at a net charge of +1", "ligand": {"name": "phthalate", "as_a_neutral_molecule": "C₈H₆O₄", "SMILES_without_its_movable_protons,_and_with_its_donors_numbered": "[O-:1]C(=[O:2])c1ccccc1C([O-:3])=[O:4]"}, "about": "An equilibrium in water at 25 °C and infinite dilution, of the sort that decides what wet etches, cleans and polishes dissolve and keep in solution. A complex here has one central atom, and is given in its lowest form found, with whatever number of bound waters that has. Ions and ligands are crossed to fill series, so many of these species would really precipitate, polymerise or react further, or form too slowly to be seen, and none of that is considered.", "series": ["Binding of C₈H₄O₄²⁻, to give M(III) with 1 × phthalate, at a net charge of +1", "Binding of L, with a charge of −2, to give Ru(III) with 1 × L, at a net charge of +1", "Binding of C₈H₄O₄²⁻, to give Ru(III) with n × phthalate, at a net charge of +3 − 2n"], "method": {"solvent": "There are two models of the water, both inside a continuum. The fuller one gives each solute 12 explicit outer waters, beyond any that are bound to its centre. The other has no outer waters. The continuum has no hydrogen bonds, and hydrates small or highly charged ions too weakly, so without outer waters a reaction that neutralises charge is often too favourable by many powers of ten.", "structures": "The learned potential OrbMol-v2, with a cheap continuum and corrections from DFT, searched the number of bound waters, the donors, the protons' places, the shape and the conformation. The lowest forms were then relaxed in B3LYP-D4 by PySCF, in C-PCM water with SMD's radii, with def2-SVP on H to F, def2-TZVP on heavier atoms (less the main groups' f functions), and diffuse functions on N, chalcogens and halogens. They were ranked by their free energy in ωB97M-V, the main method, less 8 kJ/mol for each bound water, which is our estimate of its gain from outer waters. The lowest was given outer waters, as were any close second and any likely form with one or two more bound waters, which may last only among outer ones. The lowest of those was then taken, by that method and the potential's vibrations, or by DFT's own where those were in doubt. It's used in every method. The model with no outer waters uses the form from which that cluster was begun, which needn't be its own lowest. Except under its clusters, a species is described below as it is with no outer waters.", "outer_waters": "The learned potential searched about 250 arrangements of the outer waters on that form, and B3LYP-D4 relaxed the whole of the likeliest cluster in which the solute keeps its protons and ligands. Its vibrations are from one-sided differences of DFT's forces, less the potential's estimate of their anharmonic error. A solute X has the chemical potential of X(H₂O)₁₂, less that of (H₂O)₁₂ at a twelfth of the liquid's concentration. One minimum so stands for the liquid's many arrangements. Bound waters may come off as it relaxes, which leaves more than 12 outer ones, and those further ones are subtracted at water's own chemical potential. The solute's conformation isn't searched again among the waters, so it may keep an inner hydrogen bond that they would really open. A free ligand, or an ion with only water's ligands, usually has the mean of two or three independent searches. Any CCSD(T) value with outer waters is ωB97M-V's, plus what CCSD(T) changes in the reaction without them, in which each proton is for this counted as H₃O⁺ less H₂O. There is none if a species has another form among the waters.", "free_energies": "All methods share the terms for nuclear motion: a rigid rotor with B3LYP-D4's unscaled harmonic vibrations, from differences of its forces, with Grimme's free-rotor entropy for modes under about 100 cm⁻¹. Small imaginary wavenumbers, which waters' nearly free turns often give, count as real. The terms include the spin's multiplicity and the symmetry number, which for a complex and its clusters is that of its donors on the nearest ideal polyhedron, halved if it's chiral and its ligand isn't. A linear complex has the whole molecule's, if that is larger. Other forms, conformers and orbital degeneracy aren't counted. Solutes are at 1 mol/L, and water is the pure liquid.", "energies": "Final energies are single points by PySCF, in the def2-TZVPD basis with density fitting, in SMD's continuum of water at 25 °C, with SMD18's radii for Br and I and at least 2 Å for each metal. Elements past Kr have def2's scalar-relativistic core potentials, and there is no other relativity, no spin–orbit coupling and no counterpoise correction. The second continuum is C-PCM, with 1.2 times the van der Waals radii (1.32 Å for H, and at least 2.4 Å for metals) and no surface tensions. The values in a vacuum are on the same structures. There most ions with two or more negative charges don't bind their last electrons, which only the basis holds in. Open shells are unrestricted. Several fillings of the centre's open shell were tried where its levels lie close.", "water": "With outer waters, a water molecule's chemical potential is the step from (H₂O)₁₂ to (H₂O)₁₃, by the means of about 16 searches of each. Without them, it's that of one molecule in the continuum, at 55.34 mol/L.", "properties": "Charges, spins and Wiberg's bond orders are of ωB97M-V's orbitals in SMD, in intrinsic atomic orbitals that are built on the free atoms' Hartree–Fock orbitals. The frontier levels are that calculation's too, where the lowest empty one is often a diffuse state, and the dipole is about the centre of mass.", "tests": "Of 464 species that were searched again with twice the starts, 13 came out over 14 kJ/mol lower with outer waters, which is 2.5 powers of ten in a constant, and 13 as much higher. The largest fall was 25 kJ/mol. Of 925 searches of outer waters on ions that had several, 1 ended over 25 kJ/mol above their middle one, or the lower of two. Such a stray is left out, but wouldn't be noticed in a complex with a ligand, which nearly always has only one. In 189 reactions with no outer waters, ωB97M-V/def2-QZVPPD was 2.9 kJ/mol from the main method on average (4.2% of their free energies' mean size). In 189 reactions with no outer waters, ωB97M-V by Psi4 was 0.9 kJ/mol from the main method on average (1.3% of their free energies' mean size).", "runs": "The runs below include those on rival forms, whose warnings needn't apply to the forms that are used."}, "results": [{"model": "with 12 outer waters", "equation": "[Ru(H₂O)₆]³⁺ + C₈H₄O₄²⁻ ⇌ [Ru(C₈H₅O₄)(OH)(H₂O)₄]⁺ + H₂O", "known_error": "Against 553 binding constants that were measured, or follow from measured constants, ωB97M-V's values with 12 outer waters were 2.5 powers of ten off on average (50% of their mean size), with a mean error of +1.8. The other methods' average misses were: PBE0-D3(BJ) 3.3, r²SCAN-D4 2.9, CCSD(T) 2.5 (on 131). Between like-charged cases that differ only in the ion or the ligand, the 2741 changes were off by 67% of their measured mean size, and 92% of the 1754 of a power of ten or more had the right sign. Within one oxidation state, the 2708 changes were off by 67% of their measured mean size, and 92% of the 1736 of a power of ten or more had the right sign. The check of ωB97M-V, whose marks were 2 powers of ten, 50% and 85%, was missed. For the 172 with a ligand that we class, like this one, as binding by two donors, the mean error was +2.3, with a standard deviation of 1.8. For the 22 with this case's charges, the mean error was +1.6, with a standard deviation of 1.7. For the 5 with this ligand, the mean error was +2.2, with a standard deviation of 1.7. Too few have this ion to give an error for those.", "scatter": "Independent searches of one solute's outer waters scatter by about 6 kJ/mol, which here is a standard deviation of about 1.3 in the value.", "log₁₀ K of binding": {"ωB97M-V": 8.4, "PBE0-D3(BJ)": 8.6, "r²SCAN-D4": 9.0}, "agreement": "The 3 methods agree in sign, and span 0.6, or 7% of ωB97M-V's value. They share the structures and the model of the water, whose errors aren't in that spread."}, {"model": "with no outer waters", "equation": "[Ru(H₂O)₆]³⁺ + C₈H₄O₄²⁻ ⇌ [Ru(C₈H₅O₄)(OH)(H₂O)₄]⁺ + H₂O", "known_error": "Against 553 binding constants that were measured, or follow from measured constants, ωB97M-V's values with no outer waters were 9.3 powers of ten off on average (185% of their mean size), with a mean error of +9.3. The other methods' average misses were: PBE0-D3(BJ) 10.0, r²SCAN-D4 10.1, LC-ωPBE-D3(BJ) 10.4, CCSD(T) 9.1 (on 188). Between like-charged cases that differ only in the ion or the ligand, the 2741 changes were off by 121% of their measured mean size, and 93% of the 1754 of a power of ten or more had the right sign. Within one oxidation state, the 2708 changes were off by 120% of their measured mean size, and 93% of the 1736 of a power of ten or more had the right sign. The check of ωB97M-V, whose marks were 2 powers of ten, 50% and 85%, was missed. For the 172 with a ligand that we class, like this one, as binding by two donors, the mean error was +9.8, with a standard deviation of 4.6. For the 22 with this case's charges, the mean error was +14.4, with a standard deviation of 6.3. For the 5 with this ligand, the mean error was +10.5, with a standard deviation of 3.6. Too few have this ion to give an error for those.", "log₁₀ K of binding": {"ωB97M-V": 24.6, "PBE0-D3(BJ)": 26.0, "r²SCAN-D4": 27.6, "LC-ωPBE-D3(BJ)": 23.4}, "agreement": "The 4 methods agree in sign, and span 4.2, or 17% of ωB97M-V's value. They share the structures and the model of the water, whose errors aren't in that spread.", "in_another_continuum": {"ωB97M-V in C-PCM": 42.6}}], "free_energy's_parts_kJ_per_mol": {"ωB97M-V energy in a vacuum": -2621.6, "ωB97M-V SMD solvation": 2468.2, "B3LYP-D4 nuclear motion, with spin and symmetry": 13.1, "total with no outer waters": -140.3, "ωB97M-V change to the model with outer waters": 92.3, "total with 12 outer waters": -48.0}, "species": [{"species": "[Ru(H₂O)₆]³⁺", "spin": "doublet", "spins_tried": ["doublet"], "ωB97M-V_⟨S²⟩": 0.752, "coordination_number": 6, "shape": "octahedral", "bonds_to_the_centre": [{"donor": "H₂O", "B3LYP-D4_lengths_Å": [2.025, 2.026, 2.033, 2.034, 2.084, 2.084], "ωB97M-V_bond_orders": [0.41, 0.41, 0.41, 0.41, 0.35, 0.35]}], "ωB97M-V_charges_e": {"Ru": 1.47, "H₂O, on average": 0.26}, "ωB97M-V_spin_on_the_centre": 0.92, "most_positive_proton": {"on": "O", "ωB97M-V_charge_e": 0.459, "B3LYP-D4_bond_length_Å": 0.975}, "ωB97M-V_levels_eV": {"highest filled": -10.667, "lowest empty": -1.834}, "ωB97M-V_dipole_D": 0.03, "ωB97M-V_SMD_solvation_energy_kJ_per_mol": -1990.6, "B3LYP-D4_zero_point_energy_kJ_per_mol": 409.2, "symmetry_number": 24, "searched": {"relaxations by the learned potential": 396, "constitutions ranked by DFT": 6, "forms that DFT began to relax": 10}, "its_clusters_with_outer_waters": [{"hydrogen_bonds_given_to_the_outer_waters": 12, "hydrogen_bonds_taken_from_them": 2, "ωB97M-V_charge_on_them_e": 0.99, "B3LYP-D4_bonds_to_the_centre_Å": {"H₂O": [2.018, 2.02, 2.039, 2.05, 2.105, 2.11]}, "ωB97M-V_chemical_potential_less_that_with_no_outer_waters_kJ_per_mol": -108.7}, {"hydrogen_bonds_given_to_the_outer_waters": 12, "hydrogen_bonds_taken_from_them": 2, "ωB97M-V_charge_on_them_e": 0.98, "B3LYP-D4_bonds_to_the_centre_Å": {"H₂O": [2.026, 2.027, 2.041, 2.057, 2.096, 2.103]}, "ωB97M-V_chemical_potential_less_that_with_no_outer_waters_kJ_per_mol": -104.3}, {"hydrogen_bonds_given_to_the_outer_waters": 12, "hydrogen_bonds_taken_from_them": 2, "ωB97M-V_charge_on_them_e": 1.02, "B3LYP-D4_bonds_to_the_centre_Å": {"H₂O": [2.021, 2.027, 2.031, 2.058, 2.094, 2.121]}, "ωB97M-V_chemical_potential_less_that_with_no_outer_waters_kJ_per_mol": -104.6}]}, {"species": "C₈H₄O₄²⁻", "spin": "singlet", "ωB97M-V_most_negative_donor's_charge_e": -0.77, "ωB97M-V_levels_eV": {"highest filled": -8.774, "lowest empty": 1.105}, "ωB97M-V_dipole_D": 17.43, "ωB97M-V_SMD_solvation_energy_kJ_per_mol": -867.9, "B3LYP-D4_zero_point_energy_kJ_per_mol": 273.7, "symmetry_number": 2, "searched": {"relaxations by the learned potential": 176, "constitutions ranked by DFT": 1, "forms that DFT began to relax": 1}, "its_clusters_with_outer_waters": [{"hydrogen_bonds_given_to_the_outer_waters": 0, "hydrogen_bonds_taken_from_them": 8, "ωB97M-V_charge_on_them_e": -0.6, "ωB97M-V_chemical_potential_less_that_with_no_outer_waters_kJ_per_mol": -38.0}, {"hydrogen_bonds_given_to_the_outer_waters": 0, "hydrogen_bonds_taken_from_them": 8, "ωB97M-V_charge_on_them_e": -0.59, "ωB97M-V_chemical_potential_less_that_with_no_outer_waters_kJ_per_mol": -31.3}, {"hydrogen_bonds_given_to_the_outer_waters": 0, "hydrogen_bonds_taken_from_them": 9, "ωB97M-V_charge_on_them_e": -0.59, "ωB97M-V_chemical_potential_less_that_with_no_outer_waters_kJ_per_mol": -35.0}]}, {"species": "[Ru(C₈H₅O₄)(OH)(H₂O)₄]⁺", "spin": "doublet", "spins_tried": ["doublet"], "ωB97M-V_⟨S²⟩": 0.753, "coordination_number": 6, "shape": "octahedral", "opposite_each_other": ["H₂O and H₂O", "H₂O and OH", "H₂O and carboxyl O of C₈H₅O₄"], "bonds_to_the_centre": [{"donor": "carboxyl O of C₈H₅O₄", "B3LYP-D4_lengths_Å": [2.026], "ωB97M-V_bond_orders": [0.44]}, {"donor": "OH", "B3LYP-D4_lengths_Å": [1.924], "ωB97M-V_bond_orders": [0.76]}, {"donor": "H₂O", "B3LYP-D4_lengths_Å": [2.097, 2.098, 2.111, 2.136], "ωB97M-V_bond_orders": [0.35, 0.31, 0.31, 0.27]}], "ωB97M-V_charges_e": {"Ru": 1.34, "C₈H₅O₄": -0.52, "H₂O, on average": 0.16, "OH": -0.47}, "ωB97M-V_spin_on_the_centre": 0.86, "the_ligands'_movable_protons_are_on": {"carboxyl O": 1}, "most_positive_proton": {"on": "O", "ωB97M-V_charge_e": 0.447, "B3LYP-D4_bond_length_Å": 0.973}, "ωB97M-V_levels_eV": {"highest filled": -9.217, "lowest empty": -0.589}, "ωB97M-V_dipole_D": 14.85, "ωB97M-V_SMD_solvation_energy_kJ_per_mol": -359.5, "B3LYP-D4_zero_point_energy_kJ_per_mol": 619.8, "symmetry_number": 1, "searched": {"relaxations by the learned potential": 220, "constitutions ranked by DFT": 23, "forms that DFT began to relax": 9}, "B3LYP-D4_harmonic_wavenumbers_cm⁻¹": "19 31 47 63 86 106 125 129 139 153 163 168 180 195 204 219 225 236 245 264 282 289 368 379 385 398 410 414 416 430 464 489 529 540 563 592 613 623 644 658 685 730 738 760 765 788 796 810 829 845 859 920 986 1001 1012 1040 1063 1094 1156 1163 1178 1195 1288 1363 1384 1402 1472 1518 1573 1596 1602 1609 1621 1637 1652 1701 3079 3192 3201 3209 3224 3440 3697 3714 3715 3732 3758 3772 3784 3789", "B3LYP-D4_atoms_Å": "Ru 0.000 0.000 0.000; O -1.681 -0.859 0.737; C -2.840 -0.886 0.177; O -3.195 -0.189 -0.790; C -3.820 -1.825 0.826; C -4.879 -1.278 1.555; C -5.783 -2.113 2.219; C -5.636 -3.502 2.154; C -4.586 -4.056 1.422; C -3.674 -3.227 0.749; C -2.604 -3.816 -0.095; O -2.330 -5.087 0.178; O -2.025 -3.200 -0.984; H -4.987 -0.193 1.615; H -6.606 -1.674 2.789; H -6.344 -4.155 2.669; H -4.482 -5.139 1.351; O 1.000 -0.750 1.701; O 0.353 -1.859 -0.990; O -0.956 0.694 -1.733; O 1.847 0.643 -0.759; O -0.360 1.699 0.828; H 1.019 -2.417 -0.553; H 0.251 1.860 1.567; H 1.595 -0.108 2.125; H 2.552 0.777 -0.103; H -0.887 1.660 -1.823; H -0.461 -2.413 -1.059; H 1.819 1.453 -1.298; H 0.393 -1.043 2.404; H -1.921 0.494 -1.540; H -1.651 -5.416 -0.443", "its_clusters_with_outer_waters": [{"hydrogen_bonds_given_to_the_outer_waters": 7, "hydrogen_bonds_taken_from_them": 4, "ωB97M-V_charge_on_them_e": 0.37, "B3LYP-D4_bonds_to_the_centre_Å": {"carboxyl O of C₈H₅O₄": [2.044], "OH": [1.96], "H₂O": [2.074, 2.088, 2.098, 2.108]}, "ωB97M-V_chemical_potential_less_that_with_no_outer_waters_kJ_per_mol": -57.4}], "the_first_cluster's_B3LYP-D4_atoms_Å": "Ru 0.000 0.000 0.000; O -1.825 -0.760 0.520; C -2.899 -0.836 -0.199; O -3.139 -0.148 -1.200; C -3.904 -1.827 0.323; C -5.105 -1.357 0.858; C -6.020 -2.253 1.422; C -5.736 -3.621 1.454; C -4.539 -4.097 0.915; C -3.620 -3.210 0.340; C -2.381 -3.714 -0.316; O -1.926 -4.859 0.131; O -1.834 -3.086 -1.227; H -5.316 -0.286 0.849; H -6.956 -1.876 1.841; H -6.451 -4.320 1.892; H -4.323 -5.167 0.918; O 0.651 -0.262 1.988; O 0.522 -1.925 -0.618; O -0.662 0.306 -1.967; O 1.944 0.563 -0.452; O -0.494 1.823 0.522; H 1.037 -2.508 0.014; H -0.110 2.011 1.395; H 1.585 -0.583 2.013; H 2.587 0.041 0.089; H -0.324 1.146 -2.417; H -0.254 -2.442 -0.936; H 2.204 0.469 -1.414; H 0.086 -0.901 2.489; H -1.651 0.332 -1.907; H -1.102 -5.166 -0.412; O 0.053 -5.696 -1.258; H 0.933 -5.770 -0.829; H 0.198 -5.118 -2.049; O 0.209 -4.222 2.912; H 0.591 -4.304 3.798; H -0.389 -3.438 2.961; O -3.125 2.510 0.734; H -2.173 2.254 0.643; H -3.103 3.398 1.119; O -1.281 -1.929 2.891; H -1.874 -1.660 3.608; H -1.699 -1.618 2.052; O 2.645 -5.826 -0.184; H 3.324 -5.862 -0.877; H 2.872 -6.543 0.430; O 0.543 -1.442 -3.738; H -0.018 -0.930 -3.107; H 0.187 -1.235 -4.616; O 0.459 2.339 -3.171; H 1.323 1.883 -3.229; H 0.546 2.987 -2.427; O 1.960 -3.426 1.006; H 2.285 -4.248 0.574; H 1.368 -3.730 1.744; O 2.499 0.380 -3.039; H 1.944 -0.354 -3.397; H 3.407 0.211 -3.332; O 3.155 -1.047 1.379; H 2.915 -2.001 1.264; H 3.978 -1.016 1.889; O 0.447 -4.205 -3.513; H 1.235 -4.496 -3.996; H 0.481 -3.219 -3.539; O 0.399 3.899 -0.949; H 1.260 4.144 -0.578; H 0.079 3.144 -0.386"}], "run_times": ["a search by a learned potential (OrbMol-v2, with a cheap continuum), with single points by B3LYP-D4 in C-PCM water in PySCF, 4 runs (3 to 19 atoms): 18 to 195 s each on 8 vCPUs (AMD EPYC).", "relaxation of the likeliest forms by B3LYP-D4 in C-PCM water, in PySCF, 3 runs (16 to 19 atoms): 53 to 863 s each on 8 vCPUs (AMD EPYC).", "a search by a learned potential (OrbMol-v2, with a cheap continuum), with single points and forces by B3LYP-D4 in C-PCM water in PySCF (19 atoms): 160 s on 8 vCPUs (Intel Xeon).", "relaxation of the likeliest forms by B3LYP-D4 in C-PCM water, in PySCF (3 atoms): 17 s on 4 vCPUs (AMD EPYC).", "vibrations by B3LYP-D4 in C-PCM water, in PySCF (3 atoms): 5 s on 4 vCPUs (AMD EPYC).", "def2-TZVPD single points in PySCF, in four functionals in SMD water, and in ωB97M-V also in C-PCM and a vacuum, 6 runs (3 to 19 atoms): 11 to 653 s each on 4 vCPUs (AMD EPYC, Intel Xeon).", "vibrations by B3LYP-D4 in C-PCM water, in PySCF, 2 runs (16 to 19 atoms): 187 to 388 s each on 16 vCPUs (AMD EPYC).", "a search of outer waters by a learned potential (OrbMol-v2, with a cheap continuum), 7 runs (52 to 68 atoms): 809 to 1,857 s each on 32 vCPUs (AMD EPYC).", "relaxation with outer waters by B3LYP-D4 in C-PCM water, in PySCF, 6 runs (52 to 55 atoms): 518 to 1,447 s each on 16 vCPUs (AMD EPYC, Intel Xeon).", "vibrations with outer waters by B3LYP-D4 in C-PCM water, in PySCF, 22 runs (52 to 68 atoms): 1,376 to 4,333 s each on 32 vCPUs (AMD EPYC, Intel Xeon).", "def2-TZVPD single points in PySCF, in three functionals in SMD water, 3 runs (55 atoms): 1,145 to 2,246 s each on 16 vCPUs (AMD EPYC).", "def2-TZVPD single points in PySCF, in three functionals in SMD water, 3 runs (52 atoms): 603 to 685 s each on 32 vCPUs (AMD EPYC).", "a search by a learned potential (OrbMol-v2, with a cheap continuum), with single points and forces by B3LYP-D4 in C-PCM water in PySCF (35 atoms): 1,752 s on 16 vCPUs (AMD EPYC).", "relaxation of the likeliest forms by B3LYP-D4 in C-PCM water, in PySCF (32 atoms): 2,898 s on 16 vCPUs (AMD EPYC).", "def2-TZVPD single points in PySCF, in four functionals in SMD water, and in ωB97M-V also in C-PCM and a vacuum, 2 runs (32 atoms): 2,057 to 2,231 s each on 8 vCPUs (AMD EPYC, Intel Xeon).", "vibrations by B3LYP-D4 in C-PCM water, in PySCF (32 atoms): 1,191 s on 32 vCPUs (AMD EPYC).", "relaxation with outer waters by B3LYP-D4 in C-PCM water, in PySCF (68 atoms): 2,730 s on 32 vCPUs (AMD EPYC).", "def2-TZVPD single points in PySCF, in three functionals in SMD water (68 atoms): 2,023 s on 60 vCPUs (Intel Xeon)."]}